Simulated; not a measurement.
{"material": "Zn0.67Mg0.33O with Ce on 4.17% of the cation sites and compensating vacancies on 4.17% of the cation sites, stress-free", "wanted": "its permittivity, stiffness and piezoelectric constants", "series": ["Zn0.67Mg0.33O with 2 X on cation sites and 2 cation vacancies, in a cell of 48 formula units, stress-free: the element X changes", "Zn0.67Mg0.33O with n Ce on cation sites and n cation vacancies, in a cell of 48 formula units, stress-free: the number n changes"], "method": "Plane-wave PAW DFT in our DFT code, at 0 K, in a neutral periodic cell of 48 formula units, Zn28Mg16Ce2O48, with a smooth cutoff centred at 570 eV (510 in HSE06). Structures were searched with the learned potential PET-MAD, and relaxed on the forces of r²SCAN+rVV10. The cations are in one fixed quasi-random arrangement. Vacancies and guest anions are on the lowest sites that a search of the stress-free phase found. The cell's a and c are relaxed, and it keeps its hexagonal shape. Values in r²SCAN, PBEsol, LDA and HSE06 are each relaxed again in that functional, on its own lattice. Gaps are between the last filled and the first empty level on four k-points that include Γ, after a search for lower electronic states. Optical permittivities and Born charges are by perturbation theory, on k-points that our DFT code refines. The ions' harmonic response, the stiffness and the Berry phases are by finite differences on a shifted 2×2×2 k-mesh, and in HSE06 on those four points.", "definitions": "Permittivities are relative and at fixed strain, stiffnesses are at fixed field, and piezoelectric constants are the proper ones. All are those of one domain, with no part from moving walls, hopping defects or a change of phase. Axis 3 is c, from a cation to the anion that it bonds along c, and the tensors are averaged about it. d33f = e33/C33 and e31f = e31 − e33·C13/C33 are a clamped film's, kt² = e33²/(e33² + ε₀·ε33·C33), and the sound speed is the longitudinal one at open circuit. The effective polar frequency is that at which one vibration with all the Born charges' strength would give the ions' part of the permittivity. The shifts are means along axis 3, for a field or a strain along it, and linearity is tested only there. Coordinations are Hoppe's effective ones.", "known_errors": ["Mean errors of r²SCAN+rVV10 against measurements at room temperature, with marks that were set beforehand: undoped wurtzites' stiffness, 5% on 15 values (mark 10%); undoped wurtzites' piezoelectric constants, 17% on 6 values (mark 20%); undoped wurtzites' static permittivity, 8% on 5 values (mark 15%); d33 in wurtzite alloys other than AlScN, 57% on 4 values (mark 30%), which misses; their gain in d33, 37% on 6 changes with doping (mark 50%); wurtzites' optical permittivity, 12% on 11 values (mark 10%) and 37% on 5 changes with doping (mark 50%), which misses.", "For ZnO and its alloys alone, the sizes were off by these amounts: static permittivity +12 to +18% (2 values); constants e +9 to +43% (3 values); constants d +71 to +122% (2 values); stiffness −19 to +14% (5 values); optical permittivity +13 to +20% (7 values).", "Most alloys' measured values are films' or resonators', and laboratories differ by up to about half, so that error may not all be the method's. Strained films, GaN's piezoelectric constants and hosts other than AlN, GaN and ZnO weren't checked against measurements.", "Against denser k-meshes, in three alloys, the semilocal permittivities, stiffnesses and e33 moved by 0.2% at most, and the shears' e by under 2%.", "In 8 polar cells VASP, along our DFT code's patterns of shifts, differed on average by 12.6% in the ions' part of ε33, 1.2% in e33 and 0.3% in C33.", "In 12 nitride alloys, the standard deviation between two or three quasi-random arrangements was 0 to 8% in e33, 1 to 12% in d33f and 0 to 5% in ε33."], "phases": {"wurtzite": {"static_permittivity_33": {"r²SCAN+rVV10": 11.63, "r²SCAN": 10.94, "PBEsol": 12.27, "LDA": 12.55, "HSE06": 10.3}, "static_permittivity_11": {"r²SCAN+rVV10": 8.06, "r²SCAN": 8.08, "PBEsol": 8.66, "LDA": 8.36, "HSE06": 7.65}, "optical_permittivity_33": {"r²SCAN+rVV10": 3.82, "r²SCAN": 3.79, "PBEsol": 4.25, "LDA": 4.19, "HSE06": 3.42}, "optical_permittivity_11": {"r²SCAN+rVV10": 3.72, "r²SCAN": 3.69, "PBEsol": 4.12, "LDA": 4.08, "HSE06": 3.35}, "e33_C_per_m2": {"r²SCAN+rVV10": 1.38, "r²SCAN": 1.42, "PBEsol": 1.3, "LDA": 1.19, "HSE06": 1.41}, "e31_C_per_m2": {"r²SCAN+rVV10": -0.43, "r²SCAN": -0.42, "PBEsol": -0.43, "LDA": -0.44, "HSE06": -0.4}, "e15_C_per_m2": {"r²SCAN+rVV10": -0.39, "r²SCAN": -0.37, "PBEsol": -0.38, "LDA": -0.41, "HSE06": -0.33}, "d33_pm_per_V": {"r²SCAN+rVV10": 24.5, "r²SCAN": 20.3, "PBEsol": 21.4, "LDA": 21.4, "HSE06": 17.5}, "d31_pm_per_V": {"r²SCAN+rVV10": -9.8, "r²SCAN": -8.2, "PBEsol": -8.7, "LDA": -8.8, "HSE06": -6.9}, "d15_pm_per_V": {"r²SCAN+rVV10": -9.4, "r²SCAN": -8.7, "PBEsol": -9.6, "LDA": -10.1, "HSE06": -7.2}, "d33f_pm_per_V": {"r²SCAN+rVV10": 10.65, "r²SCAN": 10.02, "PBEsol": 9.91, "LDA": 8.96, "HSE06": 9.46}, "e31f_C_per_m2": {"r²SCAN+rVV10": -1.41, "r²SCAN": -1.31, "PBEsol": -1.28, "LDA": -1.29, "HSE06": -1.22}, "thickness_coupling_kt2_percent": {"r²SCAN+rVV10": 12.5, "r²SCAN": 12.8, "PBEsol": 10.6, "LDA": 8.8, "HSE06": 12.8}, "C33_GPa": {"r²SCAN+rVV10": 130, "r²SCAN": 141, "PBEsol": 131, "LDA": 133, "HSE06": 149}, "C11_GPa": {"r²SCAN+rVV10": 170, "r²SCAN": 171, "PBEsol": 163, "LDA": 173, "HSE06": 177}, "C12_GPa": {"r²SCAN+rVV10": 106, "r²SCAN": 103, "PBEsol": 99, "LDA": 108, "HSE06": 100}, "C13_GPa": {"r²SCAN+rVV10": 92, "r²SCAN": 89, "PBEsol": 87, "LDA": 95, "HSE06": 87}, "C44_GPa": {"r²SCAN+rVV10": 41, "r²SCAN": 42, "PBEsol": 39, "LDA": 40, "HSE06": 46}, "sound_speed_along_c_km_per_s": {"r²SCAN+rVV10": 5.57, "r²SCAN": 5.86, "PBEsol": 5.57, "LDA": 5.45, "HSE06": 6.04}, "gap_eV": {"r²SCAN+rVV10": 1.64, "r²SCAN": 1.6, "PBEsol": 1.42, "LDA": 1.43, "HSE06": 3.26}, "lattice_constants_A": {"r²SCAN+rVV10": [3.289, 5.055], "r²SCAN": [3.296, 5.085], "PBEsol": [3.296, 5.08], "LDA": [3.254, 5.017], "HSE06": [3.304, 5.099]}, "what_explains_them_in_r²SCAN+rVV10": {"c_over_a": 1.537, "mean_u": 0.4046, "least_and_most_buckling_of_a_column_A": [0.02, 0.57], "volume_per_cation_site_A3": 23.67, "density_g_per_cm3": 4.776, "by_element": {"Zn": {"coordination": 4.0, "bond_A": 1.97, "bader_charge_e": 1.28, "born_charge_11_33_e": [2.02, 2.05], "shift_against_O_pm_per_MV_per_cm": 0.39, "shift_against_O_pm_per_percent_of_strain": 1.25}, "Mg": {"coordination": 4.0, "bond_A": 1.972, "bader_charge_e": 1.74, "born_charge_11_33_e": [1.89, 2.04], "shift_against_O_pm_per_MV_per_cm": 0.65, "shift_against_O_pm_per_percent_of_strain": 1.02}, "Ce": {"coordination": 4.4, "bond_A": 2.173, "bader_charge_e": 2.31, "born_charge_11_33_e": [4.69, 4.78], "shift_against_O_pm_per_MV_per_cm": 0.79, "shift_against_O_pm_per_percent_of_strain": 1.44}, "O": {"coordination": 3.8, "bond_A": 1.977, "bader_charge_e": -1.42, "born_charge_11_33_e": [-2.0, -2.08]}}, "largest_shear_stress_that_the_held_shape_leaves_GPa": 0.6, "vacancies'_and_guest_anions'_sites": [{"what": "cation vacancy", "bonded_sites": ["O", "O", "O", "O"], "nearest_dopant_A": 3.2, "nearest_vacancy_A": 3.2}, {"what": "cation vacancy", "bonded_sites": ["O", "O", "O", "O"], "nearest_dopant_A": 3.3, "nearest_vacancy_A": 3.2}], "effective_polar_frequency_11_33_per_cm": [411, 318], "ions'_part_of_the_permittivity_33": {"linear": 7.81, "between fields of ±1 MV/cm": 7.95}, "with_the_ions_clamped": {"e33_C_per_m2": -0.39, "C33_GPa": 271}, "ions'_part_of_e33_C_per_m2": {"linear": 1.77, "between strains of ±0.5%": 1.76}}}}, "changes": {"from": "ZnO with Mg on 33.3% of the cation sites, stress-free", "the wurtzite phase's static permittivity along c": {"r²SCAN+rVV10": 3.41, "r²SCAN": 2.62, "PBEsol": 3.25, "LDA": 4.06, "HSE06": 2.24, "methods_agree_on_the_sign": "yes"}, "the wurtzite phase's e33, in C/m²": {"r²SCAN+rVV10": -0.07, "r²SCAN": 0.03, "PBEsol": -0.08, "LDA": -0.26, "HSE06": 0.1, "methods_agree_on_the_sign": "no"}, "the wurtzite phase's d33 with its plane clamped, in pm/V": {"r²SCAN+rVV10": 3.3, "r²SCAN": 2.98, "PBEsol": 2.65, "LDA": 1.94, "HSE06": 2.81, "methods_agree_on_the_sign": "yes"}, "the wurtzite phase's thickness coupling kt², in %": {"r²SCAN+rVV10": -0.3, "r²SCAN": 1.1, "PBEsol": -0.6, "LDA": -3.1, "HSE06": 1.9, "methods_agree_on_the_sign": "no"}, "the wurtzite phase's C33, in GPa": {"r²SCAN+rVV10": -67, "r²SCAN": -56, "PBEsol": -59, "LDA": -73, "HSE06": -49, "methods_agree_on_the_sign": "yes"}}, "r²SCAN+rVV10_structure_of_the_wurtzite_phase": {"cell_A": [[9.866, 0.0, 0.0], [0.0, 11.392, 0.0], [0.0, 0.0, 10.109]], "fractional_positions": {"Zn": "0.9985 0.9979 0.0038; 0.1727 0.2394 0.0048; 0.9986 0.1621 0.2495; 0.9984 0.9968 0.4993; 0.1621 0.2539 0.5016; 0.0034 0.1636 0.7564; 0.1942 0.4095 0.7674; 0.1702 0.9215 0.2586; 0.1689 0.9266 0.7495; 0.3358 0.1667 0.2604; 0.5000 0.4175 0.2510; 0.4976 0.2515 0.5043; 0.3421 0.5031 0.0110; 0.4913 0.7502 0.0030; 0.5004 0.9173 0.2514; 0.4961 0.7507 0.5022; 0.4977 0.9176 0.7546; 0.8323 0.2535 0.0010; 0.6620 0.1663 0.2505; 0.6615 0.9976 0.5067; 0.8288 0.2369 0.4954; 0.6680 0.1680 0.7543; 0.6724 0.4964 0.0042; 0.8242 0.9221 0.2556; 0.6510 0.5059 0.4897; 0.8276 0.7507 0.5176; 0.6578 0.6753 0.7581; 0.8354 0.9158 0.7497", "Mg": "0.1687 0.4050 0.2498; 0.0076 0.4934 0.9791; 0.1573 0.7477 0.9337; 0.1576 0.7504 0.5296; 0.3310 0.9983 0.0045; 0.4992 0.2506 0.0019; 0.3327 0.9986 0.5024; 0.3364 0.1676 0.7496; 0.5044 0.4182 0.7551; 0.3384 0.6705 0.2627; 0.3220 0.4965 0.5002; 0.3381 0.6620 0.7466; 0.6666 0.0011 0.9975; 0.8340 0.4080 0.2673; 0.8283 0.7520 0.9836; 0.6589 0.6686 0.2465", "Ce": "0.0028 0.6672 0.2340; 0.8671 0.4429 0.6941", "O": "0.9977 0.9940 0.2014; 0.1676 0.2391 0.1993; 0.9983 0.1632 0.4463; 0.1690 0.4099 0.4401; 0.9986 0.0019 0.6955; 0.1669 0.2498 0.7012; 0.9986 0.1668 0.9514; 0.1830 0.4073 0.9650; 0.9969 0.4777 0.1866; 0.1844 0.7590 0.1983; 0.9944 0.6883 0.4425; 0.1668 0.9141 0.4552; 0.0354 0.5103 0.7688; 0.1784 0.7584 0.7236; 0.9986 0.6662 0.0044; 0.1647 0.9208 0.9475; 0.3346 0.0025 0.2002; 0.4976 0.2522 0.1966; 0.3326 0.1650 0.4557; 0.4926 0.4163 0.4469; 0.3372 0.0045 0.6958; 0.5033 0.2535 0.7015; 0.3390 0.1624 0.9441; 0.5048 0.4166 0.9495; 0.3316 0.5048 0.2074; 0.4966 0.7514 0.1991; 0.3243 0.6675 0.4588; 0.4977 0.9161 0.4472; 0.3427 0.4972 0.6944; 0.4967 0.7537 0.6966; 0.3328 0.6626 0.9423; 0.4987 0.9167 0.9505; 0.6624 0.0028 0.1926; 0.8309 0.2472 0.1993; 0.6594 0.1631 0.4470; 0.8176 0.4103 0.4646; 0.6656 0.0022 0.7024; 0.8379 0.2467 0.6944; 0.6665 0.1686 0.9494; 0.8320 0.4158 0.9280; 0.6740 0.4992 0.2033; 0.8135 0.7601 0.1863; 0.6638 0.6702 0.4415; 0.8276 0.9173 0.4503; 0.6587 0.5105 0.6915; 0.8238 0.7497 0.7090; 0.6605 0.6638 0.9537; 0.8322 0.9195 0.9460"}}, "run_times": ["one phase's search with PET-MAD, and its r²SCAN+rVV10 relaxations in our DFT code, 2 runs (94 atoms): 687 to 1,414 s each on 8 vCPUs (AMD EPYC, Intel Xeon).", "r²SCAN+rVV10 relaxations and responses to fields and strains, for 1 phase, in our DFT code (94 atoms): 3,779 s on 16 vCPUs (AMD EPYC).", "the phases relaxed again in r²SCAN, in our DFT code, with steps from PET-MAD (94 atoms): 104 s on 8 vCPUs (Intel Xeon).", "r²SCAN relaxations and responses to fields and strains, for 1 phase, in our DFT code (94 atoms): 3,601 s on 16 vCPUs (Intel Xeon).", "the phases relaxed again in PBEsol, in our DFT code, with steps from PET-MAD (94 atoms): 70 s on 8 vCPUs (Intel Xeon).", "PBEsol relaxations and responses to fields and strains, for 1 phase, in our DFT code (94 atoms): 3,257 s on 16 vCPUs (Intel Xeon).", "the phases relaxed again in LDA, in our DFT code, with steps from PET-MAD (94 atoms): 110 s on 8 vCPUs (Intel Xeon).", "LDA relaxations and responses to fields and strains, for 1 phase, in our DFT code (94 atoms): 1,182 s on 16 vCPUs (AMD EPYC).", "HSE06 relaxations and responses to fields and strains, for 1 phase, in our DFT code (94 atoms): 20,686 s on 16 vCPUs (Intel Xeon)."]}